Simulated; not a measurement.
{"material": "amorphous Sb₄₈Ge₁₆Se₂₀Te₁₆", "family": "selector and phase-change alloys", "design": {"base": "Sb", "second": "Se", "second_percent": 20, "third": "Ge", "third_percent": 16, "fourth": "Te", "fourth_percent": 16}, "nominal_atomic_percent": {"Ge": 16.0, "Sb": 48.0, "Se": 20.0, "Te": 16.0}, "method": "One cell of this glass, which learned potentials quenched from the melt and DFT then relaxed. One cell's values scatter about the glass's. The melts were cooled under a load, which was chosen to bring six trial glasses near their measured densities. So fast a quench leaves more disorder than a real glass has, and the composition may really crystallise or unmix. The cells were relaxed in r²SCAN+rVV10 at one k-point, without spin, first by VASP and then more tightly by our DFT code, which moved this cell's atoms by up to 0.03 Å. The density, the neighbours, the spectrum and HSE06's levels are our DFT code's, of the cells as it left them. The moduli, the formation energy and any dielectric constant are VASP's, of the cells as VASP had left them. A cell counts as relaxed if no force is over 0.15 eV/Å. A learned potential proposes how the ions follow a strain or a field, and directions in which it slides are pinned. That can leave one cell's modulus a fifth too high. The moduli are Voigt's averages, an upper bound. Neighbours are counted within 0.4 Å of the sum of their covalent radii but not across four-membered rings, and their means are over the atoms. The mean bond length averages each kind of bond's median. The formation energy is from the elements' crystals and molecules, whose runs had their own cutoff and k-meshes, with no correction. The electrons' responses are plain r²SCAN's. The spectrum is our DFT code's, of independent electrons on a 2×2×2 mesh, with the empty bands raised by HSE06's shift. Tauc's line is fitted where α is 100,000 to 400,000 per cm. The index is at 1550 nm, from that spectrum alone. The index leaves out the defects' absorption, below the Tauc gap or under 0.25 eV in r²SCAN. A nearly gapless cell's index can be a fifth from the others'. In plain r²SCAN this cell's gap is 0.28 eV at Γ, but 0.04 eV on the spectrum's mesh, so a gap at Γ overstates its band gap.", "check_against_measurements": {"summary": "Against measurements on chalcogenide films and glasses, this method's mean error, and its root-mean-square error in a change, were: density 3% low and 4% (32 cases, and 1 with no value); Young's modulus 14% low and 20% (32 cases); index 7% high and 11% (18 cases); dielectric constant κ 4% high and 24% (8 cases, and 2 with no value); Tauc gap 22% low and 29% (27 cases). Over amorphous materials of all sorts, they were 1% high and 2% for 50 bond lengths, and 1% high and 13% for 53 coordination numbers. Between like materials the Tauc gap did no better than predicting no change. There were too few cases to judge dielectric constant κ. No formation energy or thermal conductivity was compared. The check didn't have our DFT code's relaxation, spectra and levels, so the errors with those are untested.", "properties": {"density": {"bar": "met", "least_change_taken_as_resolved": "10%"}, "Young's modulus": {"bar": "missed, with an error in a change of 20%, against a bar of 13% and 44% for predicting no change", "least_change_taken_as_resolved": "22%"}, "refractive index": {"bar": "missed, with an error in a change of 11%, against a bar of 3.5% and 22% for predicting no change", "least_change_taken_as_resolved": "13%"}, "mean bond length": {"bar": "missed, with an error in a change of 2.7% among films, against a bar of 2% and 22% for predicting no change", "least_change_taken_as_resolved": "4%"}, "mean coordination number": {"bar": "missed, with an error in a change of 13% (15% among films), against a bar of 10% and 69% for predicting no change", "least_change_taken_as_resolved": "17%"}}, "failed": {"Tauc gap, between like materials": "an error in a change of 29%, against a bar of 9% and 24% for predicting no change"}}, "atoms_in_the_cell": {"Ge": 16, "Sb": 48, "Se": 20, "Te": 16}, "density_g_per_cm3": 5.7, "youngs_modulus_gpa": null, "mean_coordination": 2.88, "mean_bond_length_angstrom": 2.739, "formation_energy_ev_per_atom": 0.005, "refractive_index": 4.88, "tauc_gap_ev": 0.527, "bulk_modulus_gpa": null, "shear_modulus_gpa": null, "hse06_gap_between_levels_at_gamma_ev": 0.43, "failures": ["It gave no response to a field. As VASP had left it, its gap in r²SCAN is under 0.25 eV, which is too narrow for a finite field."], "structure_from_the_learned_potential": {"cubic_cell_side_angstrom": 14.526, "positions_angstrom": {"Ge": [[3.299, 5.519, 12.623], [7.853, 5.997, 6.38], [2.559, 0.682, 6.815], [14.217, 4.742, 13.343], [8.949, 1.752, 10.601], [0.889, 6.818, 1.443], [14.014, 8.284, 9.92], [2.561, 9.824, 3.098], [9.322, 13.81, 7.929], [8.863, 0.981, 14.277], [6.724, 8.141, 11.548], [9.912, 8.698, 13.75], [14.007, 1.848, 1.421], [12.327, 3.579, 2.072], [6.755, 11.54, 8.466], [0.041, 10.052, 3.118]], "Sb": [[5.185, 2.845, 9.069], [1.745, 13.815, 12.012], [14.321, 7.05, 6.541], [3.905, 1.313, 2.685], [1.206, 11.592, 5.835], [9.823, 2.771, 2.698], [0.307, 12.972, 9.679], [2.484, 11.599, 8.446], [3.802, 9.874, 13.904], [8.808, 6.494, 2.309], [2.599, 2.289, 10.417], [5.607, 13.004, 6.018], [4.734, 5.552, 0.519], [9.982, 6.706, 4.91], [12.876, 14.499, 14.404], [10.431, 3.484, 6.819], [8.68, 3.633, 0.144], [6.44, 7.962, 3.115], [5.237, 1.502, 13.009], [13.217, 10.715, 13.179], [11.275, 2.226, 9.287], [10.901, 11.29, 1.76], [1.381, 3.801, 4.919], [11.094, 8.369, 1.605], [0.525, 12.599, 14.414], [7.582, 7.333, 13.885], [11.28, 12.119, 11.554], [12.96, 12.562, 5.735], [1.345, 2.731, 14.226], [3.7, 7.602, 6.397], [0.591, 1.1, 3.734], [6.949, 3.312, 11.472], [10.977, 5.31, 10.953], [2.951, 13.615, 4.7], [9.219, 11.315, 13.425], [7.334, 10.75, 11.169], [8.352, 9.11, 5.056], [6.505, 1.199, 5.585], [5.959, 2.998, 0.812], [6.643, 0.272, 2.61], [11.813, 7.865, 12.095], [1.986, 5.008, 9.636], [6.757, 13.907, 14.199], [8.193, 8.038, 8.102], [13.437, 12.446, 2.868], [9.569, 11.638, 4.275], [10.641, 9.674, 10.195], [0.602, 1.22, 8.536]], "Se": [[4.048, 9.801, 5.009], [1.157, 6.708, 13.397], [12.607, 9.8, 8.553], [0.455, 4.34, 7.462], [7.77, 6.501, 10.21], [7.919, 3.844, 7.406], [11.512, 14.227, 8.72], [13.523, 4.56, 11.064], [2.966, 0.339, 0.538], [3.72, 2.636, 6.153], [3.128, 7.951, 1.716], [1.74, 6.882, 4.782], [5.869, 9.238, 8.12], [10.195, 0.352, 1.721], [4.466, 5.351, 8.864], [9.11, 11.459, 7.643], [7.696, 14.505, 9.505], [14.138, 9.012, 1.027], [1.342, 8.461, 8.137], [10.297, 0.778, 12.373]], "Te": [[12.024, 5.366, 0.145], [4.168, 13.934, 8.471], [14.161, 1.184, 12.133], [6.479, 9.689, 0.438], [3.556, 11.823, 1.83], [2.567, 4.278, 1.919], [4.865, 11.842, 11.971], [0.815, 10.059, 11.501], [13.17, 4.802, 4.209], [9.285, 0.52, 5.629], [11.205, 6.002, 8.206], [5.634, 5.81, 4.955], [12.959, 9.207, 4.958], [4.096, 7.922, 11.567], [12.951, 0.905, 5.459], [6.89, 12.02, 3.316]]}}, "structure_relaxed_by_dft": {"cubic_cell_side_angstrom": 14.575, "positions_angstrom": {"Ge": [[3.458, 5.516, 12.61], [7.827, 5.993, 6.465], [2.545, 0.682, 6.908], [14.405, 4.704, 13.362], [9.042, 1.752, 10.674], [0.949, 6.872, 1.445], [13.903, 8.338, 9.756], [2.572, 9.772, 3.216], [9.366, 13.852, 7.982], [8.959, 1.029, 14.33], [6.677, 8.209, 11.638], [9.902, 8.757, 13.753], [14.065, 1.833, 1.452], [12.456, 3.654, 2.053], [6.73, 11.599, 8.496], [0.064, 10.04, 3.03]], "Sb": [[5.106, 2.797, 9.174], [1.638, 13.915, 12.044], [14.284, 7.062, 6.339], [3.943, 1.231, 2.724], [1.322, 11.492, 5.916], [9.856, 3.109, 2.508], [0.291, 12.989, 9.724], [2.524, 11.645, 8.562], [3.794, 10.008, 14.098], [9.025, 6.508, 2.447], [2.509, 2.511, 10.544], [5.593, 13.015, 6.045], [4.786, 5.616, 0.497], [10.022, 6.876, 5.077], [12.912, 14.488, 14.547], [10.399, 3.507, 6.915], [8.751, 3.697, 14.448], [6.52, 7.906, 3.134], [5.292, 1.575, 13.13], [13.118, 10.758, 13.047], [11.349, 2.249, 9.326], [10.906, 11.334, 1.754], [1.483, 3.713, 4.881], [11.09, 8.441, 1.568], [0.43, 12.527, 14.342], [7.56, 7.444, 13.967], [11.184, 12.178, 11.45], [13.125, 12.506, 5.752], [1.354, 2.636, 14.271], [3.654, 7.539, 6.384], [0.602, 1.022, 3.761], [7.013, 3.31, 11.491], [11.043, 5.241, 11.129], [2.951, 13.623, 4.758], [9.164, 11.41, 13.392], [7.272, 10.815, 11.218], [8.258, 9.2, 5.149], [6.579, 1.16, 5.567], [6.129, 3.151, 0.847], [6.684, 0.321, 2.628], [11.853, 7.852, 12.111], [1.978, 5.095, 9.359], [6.808, 14.0, 14.278], [8.166, 8.018, 8.196], [13.443, 12.452, 2.868], [9.517, 11.652, 4.249], [10.573, 9.665, 10.195], [0.621, 1.219, 8.71]], "Se": [[4.217, 9.682, 5.011], [1.312, 6.645, 13.438], [12.429, 9.832, 8.445], [0.461, 4.256, 7.314], [7.751, 6.539, 10.329], [7.884, 3.852, 7.532], [11.578, 14.319, 8.68], [13.62, 4.597, 11.104], [3.266, 0.226, 0.52], [3.722, 2.645, 6.267], [3.216, 8.009, 1.692], [1.731, 6.936, 4.681], [5.88, 9.266, 8.216], [10.129, 0.519, 1.848], [4.526, 5.327, 8.844], [9.112, 11.513, 7.717], [7.765, 0.007, 9.581], [14.305, 9.075, 0.914], [1.16, 8.551, 7.975], [10.44, 0.836, 12.457]], "Te": [[12.374, 5.504, 0.196], [4.201, 13.963, 8.529], [14.043, 1.166, 12.189], [6.509, 9.83, 0.484], [3.417, 11.897, 1.987], [2.642, 4.236, 1.827], [4.868, 11.978, 12.104], [0.681, 10.065, 11.364], [13.138, 4.553, 4.407], [9.33, 0.515, 5.686], [11.206, 5.928, 8.397], [5.671, 5.775, 4.948], [12.982, 9.152, 4.808], [4.062, 8.017, 11.704], [13.149, 0.8, 5.653], [6.83, 12.109, 3.273]]}}, "structure_as_vasp_had_left_it": {"cubic_cell_side_angstrom": 14.581, "positions_angstrom": {"Ge": [[3.475, 5.516, 12.606], [7.836, 5.988, 6.475], [2.534, 0.675, 6.914], [14.419, 4.707, 13.36], [9.055, 1.756, 10.678], [0.955, 6.869, 1.445], [13.886, 8.349, 9.741], [2.572, 9.772, 3.225], [9.37, 13.861, 7.981], [8.96, 1.033, 14.34], [6.684, 8.221, 11.654], [9.915, 8.766, 13.765], [14.065, 1.829, 1.449], [12.459, 3.659, 2.04], [6.72, 11.609, 8.496], [0.063, 10.042, 3.019]], "Sb": [[5.108, 2.799, 9.18], [1.635, 13.927, 12.044], [14.286, 7.036, 6.329], [3.925, 1.232, 2.729], [1.324, 11.471, 5.929], [9.852, 3.136, 2.503], [0.274, 12.999, 9.724], [2.523, 11.643, 8.588], [3.798, 10.014, 14.115], [9.045, 6.496, 2.458], [2.506, 2.522, 10.555], [5.593, 13.024, 6.051], [4.792, 5.624, 0.502], [10.04, 6.875, 5.091], [12.905, 14.485, 14.554], [10.407, 3.497, 6.905], [8.753, 3.71, 14.434], [6.527, 7.896, 3.143], [5.287, 1.578, 13.134], [13.121, 10.76, 13.045], [11.371, 2.252, 9.329], [10.918, 11.346, 1.746], [1.489, 3.708, 4.874], [11.115, 8.443, 1.575], [0.434, 12.527, 14.349], [7.571, 7.447, 13.985], [11.178, 12.203, 11.462], [13.124, 12.485, 5.756], [1.353, 2.628, 14.266], [3.657, 7.531, 6.392], [0.602, 1.011, 3.762], [7.023, 3.317, 11.5], [11.053, 5.238, 11.127], [2.943, 13.616, 4.76], [9.162, 11.425, 13.418], [7.281, 10.83, 11.225], [8.274, 9.206, 5.158], [6.574, 1.176, 5.58], [6.137, 3.151, 0.853], [6.681, 0.342, 2.635], [11.861, 7.861, 12.11], [1.974, 5.111, 9.361], [6.804, 14.002, 14.286], [8.17, 8.021, 8.205], [13.46, 12.464, 2.864], [9.53, 11.67, 4.254], [10.56, 9.682, 10.2], [0.608, 1.228, 8.718]], "Se": [[4.237, 9.668, 5.007], [1.324, 6.644, 13.439], [12.408, 9.851, 8.437], [0.461, 4.263, 7.311], [7.754, 6.542, 10.345], [7.894, 3.847, 7.551], [11.585, 14.318, 8.684], [13.639, 4.613, 11.095], [3.268, 0.221, 0.512], [3.722, 2.638, 6.268], [3.223, 8.012, 1.69], [1.738, 6.93, 4.673], [5.875, 9.265, 8.226], [10.133, 0.528, 1.852], [4.528, 5.334, 8.85], [9.106, 11.52, 7.711], [7.771, 0.011, 9.587], [14.305, 9.078, 0.899], [1.145, 8.552, 7.959], [10.452, 0.845, 12.469]], "Te": [[12.384, 5.517, 0.185], [4.196, 13.971, 8.544], [14.039, 1.173, 12.193], [6.516, 9.834, 0.506], [3.42, 11.903, 1.995], [2.644, 4.229, 1.827], [4.876, 11.998, 12.127], [0.68, 10.065, 11.352], [13.146, 4.546, 4.401], [9.335, 0.519, 5.681], [11.214, 5.932, 8.391], [5.676, 5.76, 4.958], [12.987, 9.148, 4.799], [4.066, 8.031, 11.712], [13.154, 0.781, 5.664], [6.835, 12.125, 3.283]]}}, "notes_on_the_results": {"why_null": "Values of youngs_modulus_gpa, bulk_modulus_gpa and shear_modulus_gpa that aren't known to be sound are left out."}, "run_times": ["melt and quench on a learned NEP in LAMMPS, and an anneal on PET-MAD-S 1.6, 6 runs (100 atoms): 664 to 714 s each on 4 vCPUs (Intel Xeon).", "r²SCAN+rVV10 relaxation in our DFT code, 6 runs (100 atoms): 95 to 125 s each on 8 vCPUs (AMD EPYC).", "r²SCAN optical spectrum and HSE06 levels in our DFT code, 6 runs (100 atoms): 161 to 193 s each on 16 vCPUs (AMD EPYC, Intel Xeon)."]}